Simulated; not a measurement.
{"formula": "C12H4Cl8CrN2", "space_group": "C2/c", "property": "relaxed structure and formation energy", "method": {"name": "r²SCAN+rVV10", "program": "dft", "known_error": "On molecular and organic crystals with hydrogen in our tests, none with a Hubbard U, it put 14 formation energies 0.1 eV per atom below their measured enthalpies, and made volumes 5% too small, on average. Its competing phases and elements may have used any of our builds. Put on one zero, their energies agreed within 0.13 meV per atom in nine of ten, but about one magnetic run in fifty ended in another state."}, "notes": ["The hull is built from a list of measured and predicted phases of these elements, in the same method. Most of those were relaxed by a learned potential and then loosely by DFT, which in a few left the potential's cell as it was.", "In our tests the cohesive energies of 22 transition metals missed by 0.4 eV per atom on average, and a compound carries its elements' errors in proportion.", "The cohesive energy is relative to free atoms, and not to free molecules.", "An organic compound can lie far above the hull and still keep, since its bonds change only over high barriers.", "The groups are judged by their atoms' distances, and leave out bonds to metals.", "A label such as C1 counts that element's sites, in the structure's order.", "Our list of phases has no other structure of this formula, so none was compared."], "caution": "Some of these results are doubtful; see the notes after them.", "values": {"formation_energy_eV_per_atom": -0.146, "energy_above_hull_meV_per_atom": 308, "cohesive_energy_eV_per_atom": 4.8, "band_gap_eV": 1.53, "gap_is_direct": false, "least_direct_gap_eV": 1.57, "density_g_per_cm3": 1.99, "volume_Å3_per_atom": 15.85, "magnetic_order": "none", "covalent_groups_of_non_metals_per_formula_unit": {"C6H2Cl3N": 2}, "dimensions_of_bonding": 0, "is_polar": false, "nearest_neighbours_Å": {"C–H": 1.08, "C–N": 1.35, "C–C": 1.38, "Cr–N": 1.63, "C–Cl": 1.71, "Cr–Cl": 2.15}, "neighbours": {"Cr": "2 N at 1.63 Å (107° apart) and 2 Cl at 2.15 Å [CrN₂Cl₂ tetrahedron, angles 107 to 115°]", "C1 and C6": "1 H at 1.08 Å and 2 C at 1.38 to 1.39 Å (C–C–C 119°)", "C2, C4 and C5": "2 C at 1.38 to 1.41 Å (122° apart) and 1 Cl at 1.71 to 1.72 Å", "C3": "1 N at 1.35 Å and 2 C at 1.41 Å", "N": "1 C at 1.35 Å and 1 Cr at 1.63 Å (C–N–Cr 149°)", "H1 and H2": "1 C at 1.08 Å", "Cl1, Cl3 and Cl4": "1 C at 1.71 to 1.72 Å", "Cl2": "1 Cr at 2.15 Å"}, "lowest_mixture_of_other_formulas": [{"formula": "C", "share_of_atoms": 0.395}, {"formula": "NH4Cl", "space_group": "P-43m", "share_of_atoms": 0.222, "formation_energy_eV_per_atom": -0.706, "structure_is_from": "the Materials Project"}, {"formula": "C2Cl6", "space_group": "Pnma", "share_of_atoms": 0.198, "formation_energy_eV_per_atom": -0.301, "structure_is_from": "the Materials Project"}, {"formula": "CrCl3", "space_group": "R-3", "share_of_atoms": 0.148, "formation_energy_eV_per_atom": -1.594, "structure_is_from": "the Materials Project"}, {"formula": "N2", "space_group": "P4_2/mnm", "share_of_atoms": 0.037, "formation_energy_eV_per_atom": -0.047, "structure_is_from": "the Materials Project"}], "energy_above_that_mixture_meV_per_atom": 308}, "structure": {"cell": {"a": 14.111, "b": 8.542, "c": 14.307, "beta": 96.96}, "sites": [["Cr", "4e", 0, 0.1995, 0.25], ["C", "8f", 0.0062, 0.2679, 0.8989], ["C", "8f", 0.0314, 0.4165, 0.8724], ["C", "8f", 0.0322, 0.4555, 0.1273], ["C", "8f", 0.0837, 0.2457, 0.5724], ["C", "8f", 0.1211, 0.4839, 0.0942], ["C", "8f", 0.1475, 0.3686, 0.5677], ["N", "8f", 0.0133, 0.3128, 0.1607], ["H", "8f", 0.0551, 0.1709, 0.8959], ["H", "8f", 0.2172, 0.3505, 0.5453], ["Cl", "8f", 0.1182, 0.0608, 0.5427], ["Cl", "8f", 0.1286, 0.065, 0.2836], ["Cl", "8f", 0.1422, 0.4474, 0.8373], ["Cl", "8f", 0.199, 0.3306, 0.0918]], "relaxed_in": "r²SCAN+rVV10", "before_relaxation": {"source": "a measured one from the Crystallography Open Database", "space_group": "C2/c", "cell": {"a": 14.216, "b": 8.581, "c": 14.611, "beta": 96.44}, "sites": [["Cr", "4e", 0, 0.1979, 0.25], ["C", "8f", 0.0053, 0.2703, 0.8978], ["C", "8f", 0.03, 0.4178, 0.8714], ["C", "8f", 0.0329, 0.456, 0.128], ["C", "8f", 0.0834, 0.2488, 0.5734], ["C", "8f", 0.1207, 0.483, 0.0951], ["C", "8f", 0.1467, 0.37, 0.5687], ["N", "8f", 0.0143, 0.3117, 0.1618], ["H", "8f", 0.0481, 0.1855, 0.8963], ["H", "8f", 0.2067, 0.3526, 0.5477], ["Cl", "8f", 0.1177, 0.0644, 0.5436], ["Cl", "8f", 0.13, 0.0688, 0.2841], ["Cl", "8f", 0.1404, 0.4488, 0.836], ["Cl", "8f", 0.198, 0.33, 0.0916]]}}, "measured": ["Measured at 198 K: a = 14.216 Å, b = 8.581 Å, c = 14.611 Å and β = 96.44° (Rufanov et al., Dalton transactions, 2011; COD 7014755). The relaxed volume is 3.4% smaller. In the measured cell, the relaxed fractional coordinates put every atom but H within 0.04 Å of its measured place, and every H within 0.17 Å. A measured place of H is often rough, above all where it was found with X-rays, which hardly see H and put it too near the atom that it is bonded to."], "notes_on_the_results": {"notes": ["DFT reaches this structure both by itself and after a learned potential has taken the relaxation's first steps. No distortion of lower symmetry was looked for, except any that an order of spins or orbitals brings, so the crystal may be unstable against one.", "The strongest bonds, judged by their lengths, form separate CrC₁₂N₂H₄Cl₈ groups, and the shortest contact between those is H–H at 2.40 Å. Between atoms other than H it is C–C at 3.32 Å.", "The formation energy is relative to antiferromagnetic bcc Cr, graphite, N₂ molecules, H₂ molecules and Cl₂ molecules.", "No moments survive from a start with parallel spins.", "The band gap is indirect, from the zone-boundary point k = (1, 0, 0) to Γ. The least direct gap lies at Γ. Here k is in the reciprocal axes of the conventional cell.", "In our tests on crystals of molecules, so narrow a gap in r²SCAN+rVV10 was typically 25 to 40% narrower than HSE06's."]}, "run_times": {"relaxation_and_ground_state": ["The learned potential PET-OMat, first guess at the structure, which DFT may not use (54 atoms): 34 s on 4 vCPUs (AMD EPYC).", "r²SCAN+rVV10 single point, 2 runs (54 atoms, spin-polarised): 19 s (9 k-points) and 48 s (16 k-points) on 16 vCPUs (Intel Xeon).", "r²SCAN+rVV10 relaxation, 4 runs (54 atoms): from 18 s (9 k-points, 7 steps) to 27 s (9 k-points, 12 steps) on 16 vCPUs (Intel Xeon), summing to 92 s.", "r²SCAN+rVV10 single point with band energies, 2 runs (54 atoms, 16 k-points): 18 s (bands at 10 k-points) and 38 s (bands at 41 k-points) on 16 vCPUs (Intel Xeon).", "Together these used 60 vCPU-minutes."]}}